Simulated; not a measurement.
{"formula": "Ge4TeSe3", "space_group": "Pmn2_1", "property": "electric field gradients and quadrupole couplings", "method": {"name": "r²SCAN+rVV10", "program": "dft", "known_error": "In our tests on 74 crystals, 83 quadrupole couplings of various elements lay typically 10% from the measured ones, and within 25% four times in five, though small ones can be far off."}, "notes": ["The gradients are for atoms at rest. Vzz is the tensor's principal value of largest size. A coupling is the size of eQVzz/h, for the isotope's tabulated quadrupole moment Q (Stone, IAEA, INDC(NDS)-0833, 2021). A site's number counts its element's sites in the structure's order.", "Spin–orbit coupling is left out, which can move the gradients at and beside Te. In our tests it moved some heavy elements' by next to nothing, and Bi's in Bi₂Se₃ by over half.", "The remaining notes are on the crystal's structure and ground state.", "Without spin–orbit coupling, a narrow gap in r²SCAN+rVV10 of a compound of Sb, Te, Hg or Tl can be too wide as well as too narrow."], "caution": "Some of these results are doubtful; see the notes after them.", "values": {"sites": {"Ge1": {"Vzz_1e21_V_per_m2": -5.05, "asymmetry": 0.91, "Vzz_axis": "at 78° to its shortest bond (to Se)", "isotope": "73Ge", "quadrupole_coupling_size_MHz": 23.9, "highest_NQR_line_MHz": 3.71}, "Ge2": {"Vzz_1e21_V_per_m2": 4.93, "asymmetry": 0.49, "Vzz_axis": "along a", "isotope": "73Ge", "quadrupole_coupling_size_MHz": 23.4, "highest_NQR_line_MHz": 3.82}, "Ge3": {"Vzz_1e21_V_per_m2": -2.22, "asymmetry": 0.2, "Vzz_axis": "at 49° to its shortest bond (to Se)", "isotope": "73Ge", "quadrupole_coupling_size_MHz": 10.5, "highest_NQR_line_MHz": 1.75}, "Te": {"Vzz_1e21_V_per_m2": 3.29, "asymmetry": 0.71}, "Se1": {"Vzz_1e21_V_per_m2": 3.17, "asymmetry": 0.66}, "Se2": {"Vzz_1e21_V_per_m2": 3.4, "asymmetry": 0.31}}}, "structure": {"cell": {"a": 11.43, "b": 5.817, "c": 5.823}, "sites": [["Ge", "2a", 0, 0.2087, 0], ["Ge", "2a", 0, 0.7597, 0.4687], ["Ge", "4b", 0.2452, 0.712, 0.9689], ["Te", "2a", 0, 0.2449, 0.5223], ["Se", "2a", 0, 0.7632, 0.0276], ["Se", "4b", 0.2495, 0.2698, 0.0242]], "relaxed_in": "r²SCAN+rVV10", "starting_structure": "a calculated one from the Alexandria database"}, "ground_state": {"method": "r²SCAN+rVV10", "program": "dft", "energy_above_hull_meV_per_atom": 69, "magnetic_order": "none"}, "notes_on_the_results": {"notes": ["By Löwdin's projections, Ge1's p orbital along the axis of Vzz holds 0.75 electrons, and the two across it 0.65 each on average; Ge2's p orbital along the axis of Vzz holds 0.65 electrons, and the two across it 0.70 each on average; Ge3's p orbital along the axis of Vzz holds 0.70 electrons, and the two across it 0.66 each on average. These counts move charge from anions to cations, so they compare only between sites with like neighbours, and to about 0.03 electron. In our tests an imbalance of under 0.2 electron followed the gradient poorly.", "Where the asymmetry is near 1, Vzz's sign and axis say little."]}, "run_times": {"this_property": ["r²SCAN+rVV10 single point with electric field gradients (16 atoms, 100 k-points): 28 s on 4 vCPUs (AMD EPYC).", "r²SCAN+rVV10 single point (16 atoms, 100 k-points): 44 s on 4 vCPUs (AMD EPYC).", "Together these used 4.8 vCPU-minutes."]}}